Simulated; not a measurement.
{"step": "Al(N(CH3)2)3* + ScI3* → Al(N(CH3)2)3I* + ScI2*", "face": "Al₃Sc(111)", "about": "Part of a network of reactions for the thermal atomic layer deposition of Al3Sc on itself. The slab was cut from the crystal at rev-vdW-DF2's lattice (a = 4.094 Å), and is 7.3 Å thick, with its lowest 50% of atoms held and Al and Sc outermost. In rev-vdW-DF2 it had the lowest surface energy of 9 endings of 5 low-index faces that aren't polar, each in its smallest cell, at chemical potentials midway between those of the film's equilibria with its two neighbouring solids. In rev-vdW-DF2's tests of this slab with Cl, CO and an adatom, a finer k-mesh than the energies' moved an energy of adsorption by up to 0.03 eV (2.3%), a wider cell (where the site was the same) by 0.04 eV (2.8%), and more held layers by 0.11 eV (7.6%), where the percentages are of those energies' mean size.", "method": "Plane-wave PAW DFT in our DFT code. rev-vdW-DF2 made the structures and vibrations, from starts that learned potentials proposed, and r²SCAN+rVV10, optB88-vdW and RPBE are single points on those structures. optB88-vdW is close kin to rev-vdW-DF2, so their agreement shows little, and RPBE has no dispersion, so it binds large fragments too weakly. A star marks what is adsorbed. Each fragment is alone in its cell on a clean face, where a film that grows is crowded and rough. Energies are electronic, with no zero-point energy unless they say so. The slab is Al84Sc28, with its lowest 56 atoms held, in a cell of 2.03 nm² by 27.5 Å, with a dipole correction. Its k-mesh is 2×2 shifted for structures and 2×2 shifted for energies, which are extrapolated from a Gaussian smearing of 0.2 eV. Each energy had a search for lower electronic states. rev-vdW-DF2's also tested for a magnet, and the other methods have spin only where it found one. Wavenumbers are with the slab held still, so by the reduced mass the stretch of a bond to one of its atoms is too low, by up to about half where that atom is much the lighter. Reactants and products are each at their lowest found, and apart, from runs that aren't among those timed here. For a metal complex that any cycle doses, a whole silane, H2, O2, O3 and N2O, that is only among the forms in which it lands from the gas. Atoms count as bonded within 1.22 times the sum of their covalent radii plus 0.1 Å, and hollows of different stacking aren't told apart.", "search": "The learned potential PET-MAD began 18 scans and 40 guesses with the bonds half made, and refined the lowest, which it also tried at 24 other places. Another learned potential climbed from 32 copies of the lowest tops. DFT tried 4 of the lowest paths, and a lower one may exist. Moves between sites and conformers are taken to be faster than the step. One calculator jumped between all these structures, which is the likely cause of any warning on its trajectory's energy.", "known_errors": ["Against 15 barriers of small molecules on Ru, Rh, Ir and NiAl, derived from measurements (three are those of functionals that match molecular beams, one of them RPBE), the mean absolute error was 0.41 eV (46% of the mean size) in rev-vdW-DF2, 0.50 (55%) in r²SCAN+rVV10, 0.35 (39%) in optB88-vdW and 0.16 (18%) in RPBE. On average rev-vdW-DF2 put the 7 from the gas 0.56 eV (77%) too low, the 5 splittings on the surface 0.29 eV (31%) too low and the 3 recombinations 0.28 eV (22%) too high. In rev-vdW-DF2, 29 differences between them of over 0.2 eV (0.87 on average) were 58% off, and 86% had the right sign. So rev-vdW-DF2 missed our pass mark (0.2 eV and 25%, with differences under 50% off and 85% right in sign). RPBE met it. Trends between faces are barely tested. No measured case had a halogen, a precursor or a large ligand, or was on Mo or a silicide.", "In all 26 whole reactions that were checked against tabulated enthalpies (of metal halides, carbonyls and RuO₄), all four methods put the way from the gaseous precursor to the film too far uphill, by a mean 1.6 to 1.9 eV a molecule (47% to 57% of the mean size). Their spread doesn't show this error, and how it's shared among the steps is unknown.", "A random 162 steps were searched again on PET-MAD alone, about three times as hard and from another seed. In rev-vdW-DF2 its top was over 0.1 eV lower (about 14% of a typical barrier) in 24, and that much higher in 11. Only 10 of the lower ones were converged saddles that lead to the products, and those were at most 0.5 eV lower.", "As a test of the program alone, VASP made r²SCAN+rVV10 single points on the same structures for 1099 steps of smaller fragments without spin. Its barriers differed from our DFT code's by a mean 0.004 eV (0.6% of their mean size), and by at most 0.03."], "outcome": "The top is a saddle that was converged on DFT's forces, with a negative curvature along its mode. DFT relaxations from its two sides gave the structures before and after it. Those could stop at 0.05 eV/Å, so either may be a shelf and no true minimum.", "top_above_the_reactants_eV": {"rev-vdW-DF2": 1.2, "r²SCAN+rVV10": 1.25, "optB88-vdW": 1.19, "RPBE": 1.31, "range": "0.12 eV, 10% of their mean size (0.06 eV without RPBE)"}, "reaction_energy_eV": {"rev-vdW-DF2": 0.95, "r²SCAN+rVV10": 0.95, "optB88-vdW": 0.92, "RPBE": 1.22, "range": "0.30 eV, 30% of their mean size (0.03 eV without RPBE)", "signs": "agree"}, "rates": {"about": "By transition-state theory, at kT/h over the highest in free energy of the top and the two sides, with no tunnelling, diffusion or count of equivalent paths. Where two fragments meet, a constant is per site, and is to be multiplied by both coverages. The adsorbate's atoms vibrate harmonically on a rigid slab, with imaginary modes and those under 50 cm⁻¹ raised to that, which understates the entropy of what is loosely bound.", "°C": [200, 300, 400], "forward": {"rev-vdW-DF2_zero_point_change_to_the_top_eV": 0.03, "rev-vdW-DF2_prefactor_over_the_top_at_300_°C_per_s": "6.2e+11", "log10_rate_constant_per_s": {"rev-vdW-DF2": [-1.3, 1.0, 2.6], "r²SCAN+rVV10": [-1.8, 0.6, 2.2], "optB88-vdW": [-1.2, 1.1, 2.7], "RPBE": [-3.1, -0.7, 1.0], "range": [1.9, 1.8, 1.7], "range_without_RPBE": [0.6, 0.5, 0.5]}}, "backward": {"rev-vdW-DF2_zero_point_change_to_the_top_eV": -0.06, "rev-vdW-DF2_prefactor_over_the_top_at_300_°C_per_s": "1.3e+14", "log10_rate_constant_per_s": {"rev-vdW-DF2": [11.9, 12.4, 12.7], "r²SCAN+rVV10": [11.4, 12.0, 12.4], "optB88-vdW": [11.8, 12.2, 12.6], "RPBE": [13.0, 13.1, 13.1], "range": [1.6, 1.1, 0.7], "range_without_RPBE": [0.5, 0.4, 0.3]}}}, "in_rev-vdW-DF2": {"apart": {"Al(N(CH3)2)3*": "Al to 2 Al and 1 Sc; N to 1 Sc; N to 1 Al", "ScI3*": "Sc to 3 Al; I to 1 Sc (×3)", "Al(N(CH3)2)3I*": "N to 1 Al (×3)", "ScI2*": "Sc to 3 Al; I to 1 Sc (×2)"}, "along_the_path": {"before": {"eV_against_the_top_on_the_structures_mesh": -1.27, "parting_Sc29–I32_Å": 2.85, "forming_Al1–I32_Å": 4.99, "bonded": "Al to 2 Al and 1 Sc; N to 1 Al; N to 1 Sc; Sc to 3 Al; I to 1 Sc (×3)"}, "top": {"eV_against_the_top_on_the_structures_mesh": 0.0, "parting_Sc29–I32_Å": 4.82, "forming_Al1–I32_Å": 3.04, "bonded": "Al to 1 Al and 1 Sc; N to 1 Al; N to 1 Sc; Sc to 3 Al; I to 1 Sc (×2); I to 1 Al and 1 Sc"}, "after": {"eV_against_the_top_on_the_structures_mesh": -0.01, "parting_Sc29–I32_Å": 5.02, "forming_Al1–I32_Å": 2.85, "bonded": "N to 1 Al; N to 1 Sc; Sc to 3 Al; I to 1 Sc (×2); I to 1 Al and 1 Sc"}}, "at_the_top": {"bonds_to_the_slab_Å": {"Al1–Al(s)": [3.16], "Al1–Sc(s)": [3.44], "N6–Al(s)": [2.11], "N24–Sc(s)": [2.36], "Sc29–Al(s)": [2.74, 2.88, 2.88], "I30–Sc(s)": [3.03], "I31–Sc(s)": [3.03], "I32–Sc(s)": [3.0], "I32–Al(s)": [3.1]}, "own_bonds_Å": {"Al1–N6": 1.93, "C2–N6": 1.49, "N6–C7": 1.49, "Al1–N15": 1.82, "C11–N15": 1.46, "N15–C16": 1.45, "Al1–N24": 1.91, "C20–N24": 1.49, "N24–C25": 1.49, "Sc29–I30": 2.81, "Sc29–I31": 2.82, "Al1–I32": 3.04}, "bader_charge_e": -0.92, "bader_charges_e": {"Al1": 2.29, "C2": 0.27, "N6": -1.49, "C7": 0.28, "C11": 0.35, "N15": -1.39, "C16": 0.36, "C20": 0.28, "N24": -1.39, "C25": 0.27, "Sc29": 1.33, "I30": -0.65, "I31": -0.66, "I32": -0.69}, "work_function_eV": {"clean": 4.43, "with_it": 3.98}, "d_band_centre_of_the_bonded_atoms_when_clean_eV": 1.96, "largest_move_of_a_slab_atom_Å": 0.43, "wavenumbers_cm-1": "31i 25 30 32 45 56 61 64 68 69 71 78 87 113 118 127 141 158 175 175 192 196 211 215 220 226 228 234 240 257 276 292 318 348 357 372 391 438 458 517 578 617 867 871 970 995 1000 1052 1060 1064 1068 1076 1078 1121 1122 1125 1139 1187 1190 1249 1371 1376 1391 1400 1401 1404 1411 1417 1422 1425 1430 1435 1437 1442 1448 1451 1454 1469 2840 2851 2861 2868 2877 2879 2885 2901 2927 2934 2962 2964 2969 3008 3011 3019 3025 3029", "structure_Å": "Al1 0.00 0.00 3.04; C2 2.00 -2.09 3.04; H3 2.77 -1.45 2.57; H4 2.08 -2.00 4.13; H5 2.25 -3.13 2.76; N6 0.65 -1.75 2.53; C7 -0.28 -2.82 2.99; H8 -1.31 -2.60 2.69; H9 0.02 -3.79 2.55; H10 -0.25 -2.93 4.09; C11 -1.22 1.14 5.40; H12 -0.72 1.66 6.25; H13 -1.52 1.91 4.67; H14 -2.15 0.69 5.80; N15 -0.34 0.14 4.82; C16 -0.03 -0.87 5.82; H17 -0.94 -1.42 6.16; H18 0.70 -1.60 5.47; H19 0.40 -0.39 6.73; C20 0.52 2.71 2.98; H21 1.09 3.58 2.61; H22 -0.53 2.83 2.65; H23 0.55 2.72 4.09; N24 1.10 1.45 2.45; C25 2.45 1.35 3.08; H26 3.02 2.27 2.86; H27 2.37 1.24 4.18; H28 3.02 0.51 2.67; Sc29 -7.78 0.04 2.00; I30 -8.41 2.59 3.01; I31 -9.32 -2.10 3.00; I32 -2.99 0.18 2.54; Sc(s) 1.20 1.30 0.09; Al(s) 0.65 -1.65 0.43; Al(s) -9.34 0.35 -0.24; Al(s) -6.33 1.31 -0.15; Al(s) -6.88 -1.68 -0.13; Sc(s) -8.60 3.09 0.03; Sc(s) -9.68 -2.48 0.01; Sc(s) -4.22 -0.63 -0.07; Al(s) -1.39 0.22 -0.11"}}, "notes": ["Whatever has over nine atoms other than H is in a wider cell than the rest. Each energy is taken against its own cell's clean slab."], "run_times": ["a search for a fragment's poses with the learned potential PET-MAD (140 atoms): 1,860 s on 16 vCPUs (Intel Xeon).", "a search for a step's saddles with the learned potential PET-MAD (144 atoms): 3,621 s on 16 vCPUs (AMD EPYC).", "rev-vdW-DF2 search for a saddle and its ends in our DFT code, with the learned potential PET-MAD choosing the steps, 2 runs (144 atoms): 911 to 1,951 s each on 16 vCPUs (Intel Xeon).", "rev-vdW-DF2 relaxation of a slab in our DFT code (112 atoms): 53 s on 16 vCPUs (AMD EPYC).", "rev-vdW-DF2 single point on a slab in our DFT code, with a search for lower electronic states, 3 runs (112 to 144 atoms): 47 to 405 s each on 16 vCPUs (AMD EPYC, Intel Xeon).", "r²SCAN+rVV10 single point on a slab in our DFT code, with a search for lower electronic states, 2 runs (112 to 144 atoms): 153 to 189 s each on 16 vCPUs (AMD EPYC).", "optB88-vdW single point on a slab in our DFT code, with a search for lower electronic states, 2 runs (112 to 144 atoms): 37 to 134 s each on 16 vCPUs (AMD EPYC, Intel Xeon).", "RPBE single point on a slab in our DFT code, with a search for lower electronic states, 2 runs (112 to 144 atoms): 37 to 79 s each on 16 vCPUs (AMD EPYC, Intel Xeon).", "searches for saddles and their ends with a learned potential, and not DFT (144 atoms): 42 s on one shared H100.", "rev-vdW-DF2 force constants of an adsorbate by finite differences in our DFT code, 6 runs (144 atoms): 687 to 2,513 s each on 16 vCPUs (AMD EPYC, Intel Xeon)."]}